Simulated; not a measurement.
{"formula": "Pt8Cu2Al", "space_group": "C2/m", "property": "orbital make-up of the electronic states", "method": {"name": "r²SCAN, with Löwdin's projections of the states", "program": "our DFT code", "known_error": "In our tests on 61 crystals, our DFT code and VASP agreed within 0.05 eV on a centre and 1 point on a share nine times in ten, but another choice of orbitals often changes a share by 10 to 60% of itself, and typically moves a centre by 0.1 eV, or by 0.3 for an early metal's d and 0.7 for a metal's p."}, "notes": ["Our DFT code projects the states on free atoms' orbitals, made orthogonal by Löwdin's method, and our own script averages over energy, so counts and shares are approximate.", "A shell's centre is the mean energy of the middle 80% of its filled states, over all its element's atoms, and its marks are the means around their 10% and 90% points. Its count includes its share of the bonds, so a formally empty shell has one too.", "Energies are from the Fermi level, and states are counted down to −12 eV, or −17 for Al 3p. A shell may have gaps between its marks, so its centre is a mean and needn't be a level. Weight in a distant band can pull a mark far out, and the centre too.", "Densities of states are of both spins, and are converged to about 5%, except beside narrow peaks and in dips. Those at the Fermi level are averaged over about 0.1 eV, so beside a steep edge they take in its tail.", "The rest of the states lies in shells that aren't named, such as most elements' outer s, or in no orbital, as between the atoms. Most metals' empty p shells aren't projected on, so their neighbours' counts and shares take in part of that weight.", "These states are calculated without spin–orbit coupling, which would split Pt 5d."], "values": {"filled_shells": {"Pt 5d": {"electrons_per_atom": 9.0, "centre_eV": -3.47, "lower_mark_eV": -6.1, "upper_mark_eV": -0.8}, "Cu 3d": {"electrons_per_atom": 9.7, "centre_eV": -2.38, "lower_mark_eV": -4.1, "upper_mark_eV": -1.1}, "Al 3p": {"electrons_per_atom": 2.2, "centre_eV": -5.05, "lower_mark_eV": -7.9, "upper_mark_eV": -1.6}}, "states_at_the_fermi_level_per_eV_per_atom": 0.67, "mean_states_per_eV_per_atom_in_ranges_from_the_fermi_level": {"−1.5 to 0 eV": 1.18, "−0.3 to 0 eV": 0.77, "0 to 0.3 eV": 0.67, "0 to 1.5 eV": 0.43}, "shares_at_the_fermi_level_percent": {"Pt 5d": 83, "Cu 3d": 6, "Al 3p": 2, "the rest": 9}, "states_at_the_fermi_level_per_eV_per_atom_of_its_element": {"Pt 5d": 0.77, "Cu 3d": 0.23, "Al 3p": 0.15}}, "structure": {"cell": {"a": 13.851, "b": 3.909, "c": 6.128, "beta": 105.8}, "sites": [["Pt", "4i", 0.0948, 0, 0.4461], ["Pt", "4i", 0.1805, 0, 0.9164], ["Pt", "4i", 0.3627, 0, 0.8134], ["Pt", "4i", 0.4524, 0, 0.2737], ["Cu", "4i", 0.2736, 0, 0.3656], ["Al", "2a", 0, 0, 0]], "relaxed_in": "r²SCAN", "starting_structure": "a calculated one from the Alexandria database"}, "ground_state": {"method": "r²SCAN", "program": "our DFT code", "energy_above_hull_meV_per_atom": 46, "magnetic_order": "none"}, "notes_on_the_results": {"notes": ["Within 1.5 eV of the Fermi level the density of states, per eV and atom and averaged over about 0.1 eV, is highest (1.59) at −1.45 eV. Within 1.5 eV of the Fermi level it is lowest (0.31) at the upper end of that range."]}, "run_times": {"this_property": ["Our DFT code, r²SCAN single point with density of states (11 atoms, 600 k-points, 3,564-point k-mesh for the density of states): 66 s on 16 vCPUs (AMD EPYC)."]}}